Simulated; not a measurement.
{"formula": "K3Lu(PO4)2", "space_group": "P2_1/m", "property": "spin–orbit splittings at the band edges", "method": {"name": "r²SCAN with spin–orbit coupling", "program": "dft", "known_error": "In our tests on 11 semiconductors with no atom heavier than tellurium, r²SCAN's split-off energies were typically 5% under the measured ones (in Carrier and Wei, arXiv:cond-mat/0403409), while its gaps are usually too narrow, and its spin splittings have had only one test against measurement (Sakano et al., arXiv:1205.3005)."}, "notes": ["The bands, and so the gap, were made self-consistent with spin–orbit coupling, with no atom moved.", "The crystal has an inversion, which with time reversal keeps every level twofold, so no band's spins are split.", "r²SCAN puts lutetium's filled 4f level too high, so it may form the valence top here or mix into it, where a real crystal's doesn't.", "Coordinates of k are in the reciprocal axes of the conventional cell.", "The remaining notes are on the crystal's structure and ground state.", "The gap in r²SCAN is typically 20 to 30% too narrow, by our tests."], "values": {"r²SCAN_gap_without_the_coupling_eV": 5.82, "r²SCAN_gap_with_the_coupling_eV": 5.82, "valence_top_at": "zone-boundary point k = (0, 0, 0.5)", "conduction_bottom_at": "Γ", "valence_spin_splitting_meV": 0, "valence_spin_splitting_coefficient_α_eV_Å": 0, "conduction_spin_splitting_meV": 0, "conduction_spin_splitting_coefficient_α_eV_Å": 0}, "structure": {"cell": {"a": 7.679, "b": 5.605, "c": 9.391, "beta": 92.07}, "sites": [["K", "2e", 0.0012, 0.25, 0.2048], ["K", "2e", 0.2801, 0.25, 0.9223], ["K", "2e", 0.8128, 0.25, 0.5775], ["Lu", "2e", 0.5246, 0.25, 0.2657], ["P", "2e", 0.2825, 0.25, 0.571], ["P", "2e", 0.7275, 0.25, 0.9021], ["O", "2e", 0.1232, 0.25, 0.4705], ["O", "2e", 0.4482, 0.25, 0.4835], ["O", "2e", 0.6645, 0.25, 0.0571], ["O", "2e", 0.9257, 0.25, 0.8994], ["O", "4f", 0.2828, 0.0262, 0.6693], ["O", "4f", 0.3454, 0.5241, 0.1749]], "relaxed_in": "r²SCAN", "starting_structure": "a calculated one from the Materials Project"}, "ground_state": {"method": "r²SCAN", "program": "dft", "energy_above_hull_meV_per_atom": 0, "magnetic_order": "none"}, "notes_on_the_results": {"notes": ["Without the coupling, neither edge is a threefold level that lies clear of the other bands, so no split-off energy is given."]}, "run_times": {"this_property": ["r²SCAN+SOC single point with band energies (28 atoms, 24 k-points, with a search for the band edges over many further k-points): 37 s on 16 vCPUs (AMD EPYC)."]}}